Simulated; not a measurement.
{"formula": "ScCrS3", "space_group": "R-3", "property": "band gap", "method": {"name": "HSE06, without phonons or spin–orbit coupling", "program": "dft", "known_error": "In our tests on 44 magnetic insulators of 3d metals, HSE06 missed the measured gap, mostly an edge of absorption, by 0.7 eV on average, and was usually too wide."}, "notes": ["The least direct gap is taken within one spin.", "HSE06 can open a false gap in a magnetic chalcogenide, pnictide or intermetallic compound of V, Cr, Fe, Co or Ni that is really a metal, or make a real gap far too wide: in one of our tests three times the measured one.", "Coordinates of k are in the reciprocal axes of the conventional cell.", "The remaining notes are on the crystal's structure and ground state.", "r²SCAN can choose the wrong magnetic order, or give one to a crystal that really has none."], "caution": "The crystal's structure or ground state is in some doubt; see the notes after the results.", "structure": {"cell": {"a": 6.248, "c": 16.925}, "sites": [["Sc", "6c", 0, 0, 0.1516], ["Cr", "6c", 0, 0, 0.3406], ["S", "18f", 0.0159, 0.3644, 0.921]], "relaxed_in": "r²SCAN", "starting_structure": "a calculated one from the Alexandria database"}, "values": {"band_gap_eV": 1.74, "gap_type": "indirect", "valence_top_at": "Γ", "conduction_bottom_at": "zone-boundary point k = (0, 0.5, 1)", "least_direct_gap_eV": 2.04, "least_direct_gap_at": "Γ"}, "ground_state": {"method": "r²SCAN", "program": "dft", "energy_above_hull_meV_per_atom": 61, "band_gap_eV": 1.17, "magnetic_order": "ferromagnetic", "kind_of_order_is_decided_in_this_method": false}, "notes_on_the_results": {"notes": ["Both edges belong to the majority spin.", "The remaining notes are on the crystal's structure and ground state.", "The magnetic order is undecided, since the lowest states are too close to rank with confidence.", "The gap depends on the order: in r²SCAN and on the same k-points, another state, with opposed spins and no net moment, has a gap that is 0.22 eV wider."]}, "run_times": {"this_property": ["HSE06 single point with band energies (10 atoms, 50 k-points, bands at 4 k-points, spin-polarised): 33 s on 16 vCPUs (AMD EPYC)."]}}